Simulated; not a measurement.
{"material": "amorphous SiO₂/largely crystalline HfO₂ with an oxide layer of 75% Pr and 25% P", "family": "dipole layers between amorphous silica and largely crystalline hafnia", "design": {"dopant": "Pr", "codopant": "P", "share": 25}, "added_cations_1e14_per_cm2": {"P": 1.81, "Pr": 5.44}, "method": "Learned potentials made this structure. NEP89 quenched the two films, and PET-MAD relaxed them, and then, with every mass set to 25 u, melted the middle of the stack at 5000 K, held it at 3200 K for 4.5 ps, cooled it to 1400 K in 9 ps and then to 100 K, and relaxed it. r²SCAN in our DFT code at 500 eV (PAW, Γ point, dipole correction) then relaxed it for up to 12 steps, towards 0.12 eV/Å. Atoms tagged 0 stayed where the potentials put them, and those tagged 2 moved as one body. The undoped stacks' and crystalline oxides' values were calculated beforehand in our DFT code, with the same PAW files. A threshold shift is the vacuum step of a blank, which is the same stack with a layer of HfO₂, less this stack's. The learned potential is poor for open 4f shells, so it melted La in place of Pr, and only the DFT relaxation tells the two apart. There Pr is trivalent, with its 4f electrons held in the core, so their levels are left out of the gap. In trials with P alone, no chain of bonds joined the silica to the hafnia in 3 of 16 cells. The shift of such a cell is that of two separate faces with the oxide between them, and not of a bonded gate stack.", "check_against_measurements": "This method missed its check: for six elements, differences between mean shifts were 0.32 V off, where 0.25 was allowed and predicting no change gives 0.44. That supports a large change's direction, and not its size. The other quantities are unchecked. No measured shift was compared for P. No measured shift was compared for Pr.", "limits": "There is no silicon channel, gate metal or fixed charge, and the layer was put at the interface by hand. The potentials have no explicit long-range electrostatics. PET-MAD's energies favour large dipoles more than r²SCAN's do, so it probably exaggerates differences between layers. The slab's free faces can set its gap. The melt's height is fixed by an assumed volume for each oxide, which the added thickness mostly repeats.", "note": "This is one small glass. Its step scatters from glass to glass by 0.6 to 1.2 V, depending on the layer, so only the mean of many is a prediction. A state's shares are as our DFT code divides it among the atoms, and another division would give other shares.", "caution": "Some of these results are doubtful; see the notes after them.", "zero_of_the_shifts": "The blank only adds HfO₂ to HfO₂, which should shift nothing, yet its vacuum step lies 0.26 ± 0.05 V from that of the stack with no layer, for an unknown cause. So the zero of these shifts is unsure by about that much, and those from the blank were mostly more negative than the measured ones.", "threshold_shift_of_all_cells_V": {"mean": -0.484, "standard_error": 0.085, "cells": 127, "mean_from_the_stack_with_no_layer": -0.223}, "r2SCAN": {"vacuum_step_hafnia_less_silica_eV": -1.02, "slab_gap_eV": 4.111, "highest_filled_state_shares": {"Si": 0.02, "O": 0.95, "Hf": 0.01, "Pr": 0.02, "P": 0.0}, "lowest_empty_state_shares": {"Si": 0.0, "O": 0.4, "Hf": 0.59, "Pr": 0.0, "P": 0.0}, "threshold_shift_V": -0.606, "largest_force_left_eV_per_angstrom": 0.104, "dopants": {"P": {"effective_coordination_number": 3.99, "oxygen_bond_angstrom": 1.544, "share_of_its_oxygens_on_Si": 0.0, "share_of_its_oxygens_on_Hf": 0.75}, "Pr": {"effective_coordination_number": 5.86, "oxygen_bond_angstrom": 2.465, "share_of_its_oxygens_on_Si": 0.56, "share_of_its_oxygens_on_Hf": 0.41}}, "Si_O_Si_bridges": 42, "oxygens_on_one_Si": 12, "O_O_bonds": 0}, "structure_from_the_learned_potentials": {"cell_angstrom": [10.5, 10.5, 30.0], "elements": "Si Si O O Si O O Si O Si Si Si O O O O Si Si O O O O Si O O O O O Si O Si O O O O O Si O Si O Si O O O O O O O O O Si O Si Si Si Si O Si O O O O O Si Si O O O O O O Si O O O O O O Hf O O O O O Hf O O Hf O Hf O O Hf O O O Hf Hf O Hf Hf O O Hf O O O O Hf Hf O Hf Hf Hf O O O O Hf O O O O O O O Hf O Hf Hf O O Hf O O O O Hf Hf Hf O Hf O O Pr O O O O Pr O O Pr O Pr O P O O P O O O O Pr Pr", "tags": "1001111011100101110100101010010110101001110001111110100011100001001110101122122121122222211111211212222112122221212111122211111121222121212111221111111111111111111111", "positions_angstrom": [[7.64, 3.757, 14.563], [10.06, 7.42, 6.433], [2.42, 7.739, 7.572], [3.192, 7.951, 9.882], [1.39, 0.875, 12.373], [0.767, 3.589, 9.608], [6.708, 4.152, 10.745], [6.4, 3.985, 6.98], [4.498, 0.532, 12.485], [4.774, 4.207, 14.753], [9.693, 1.873, 13.941], [7.18, 6.887, 6.127], [9.618, 8.591, 7.485], [4.524, 2.541, 14.402], [2.889, 2.609, 8.496], [0.827, 9.054, 9.747], [0.182, 4.91, 10.363], [7.864, 3.759, 9.687], [6.654, 5.325, 6.037], [0.471, 5.1, 11.972], [2.307, 5.9, 5.776], [6.117, 7.909, 5.396], [5.214, 4.542, 11.25], [0.992, 3.598, 6.97], [4.204, 4.583, 10.004], [8.722, 7.001, 5.568], [0.728, 6.358, 9.772], [6.251, 1.048, 8.544], [8.091, 9.01, 7.85], [3.717, 5.278, 14.187], [3.432, 8.661, 8.422], [1.786, 0.711, 10.79], [0.031, 2.639, 15.125], [0.709, 1.144, 8.417], [8.172, 2.138, 9.776], [4.889, 4.062, 7.549], [0.604, 6.533, 12.79], [2.571, 5.163, 8.25], [4.986, 8.916, 6.022], [6.741, 0.388, 11.197], [1.489, 0.016, 9.357], [1.687, 7.441, 11.842], [0.806, 8.001, 5.529], [0.138, 6.085, 7.194], [6.625, 2.439, 6.399], [4.652, 3.199, 11.984], [10.497, 1.68, 12.519], [6.239, 4.419, 14.004], [1.408, 10.017, 13.23], [9.084, 4.727, 10.156], [6.008, 10.329, 12.552], [2.778, 10.134, 8.415], [1.578, 7.673, 10.228], [1.266, 2.675, 8.305], [3.678, 4.028, 8.616], [6.469, 0.862, 6.919], [5.853, 8.722, 12.623], [4.068, 2.03, 12.883], [8.414, 2.818, 13.488], [7.447, 4.266, 8.179], [7.717, 10.283, 6.863], [4.834, 8.659, 7.628], [3.55, 8.438, 5.335], [7.326, 0.709, 9.74], [1.484, 5.181, 7.025], [7.299, 7.582, 7.613], [5.272, 5.957, 12.001], [8.033, 9.774, 9.301], [9.687, 7.321, 12.868], [5.354, 0.035, 5.994], [2.461, 1.965, 13.03], [2.321, 7.546, 5.957], [2.589, 7.941, 21.073], [1.365, 0.633, 17.115], [3.658, 4.32, 24.614], [6.103, 7.814, 24.662], [7.967, 0.823, 21.036], [6.423, 6.062, 22.85], [7.54, 0.814, 23.13], [4.666, 7.492, 17.846], [3.702, 6.059, 22.653], [5.883, 7.02, 15.025], [10.302, 7.673, 20.41], [8.956, 9.562, 22.653], [7.54, 4.313, 23.136], [8.91, 7.814, 24.61], [3.657, 0.815, 24.605], [2.291, 7.811, 23.131], [6.098, 0.81, 24.654], [1.271, 4.356, 19.245], [5.153, 0.913, 20.593], [2.645, 0.865, 20.97], [9.22, 9.309, 20.6], [7.981, 8.297, 14.876], [8.904, 0.816, 24.606], [3.05, 8.323, 15.724], [4.001, 9.612, 20.518], [10.204, 6.062, 24.239], [7.29, 7.592, 17.143], [2.291, 4.313, 23.136], [4.956, 9.56, 24.233], [6.422, 2.564, 22.847], [1.176, 9.563, 22.851], [4.01, 9.319, 17.157], [2.565, 5.918, 18.933], [6.102, 4.309, 24.665], [9.961, 5.374, 18.678], [8.95, 2.567, 22.653], [4.954, 6.06, 24.241], [2.288, 0.814, 23.134], [3.701, 2.57, 22.655], [9.253, 6.014, 20.465], [7.543, 7.812, 23.135], [4.014, 2.602, 20.557], [1.172, 6.061, 22.844], [7.08, 0.745, 17.324], [7.896, 9.486, 19.156], [7.757, 7.574, 20.843], [9.461, 2.33, 20.525], [8.908, 4.32, 24.611], [3.704, 9.56, 22.649], [1.171, 2.562, 22.844], [10.443, 0.406, 20.235], [6.748, 5.558, 19.013], [2.571, 4.303, 20.98], [0.336, 2.556, 18.992], [1.577, 0.878, 19.047], [5.061, 7.752, 20.539], [10.203, 9.561, 24.24], [3.607, 6.326, 20.568], [0.853, 7.81, 24.661], [0.847, 0.814, 24.663], [4.953, 2.562, 24.24], [5.421, 9.699, 18.875], [0.851, 4.31, 24.661], [5.079, 4.715, 20.747], [3.66, 7.813, 24.604], [6.848, 0.867, 19.247], [10.202, 2.563, 24.238], [6.449, 7.902, 19.015], [10.306, 4.263, 20.876], [6.103, 1.041, 15.72], [6.427, 9.561, 22.842], [8.95, 6.064, 22.653], [3.744, 7.502, 13.404], [6.62, 0.484, 13.88], [7.215, 2.816, 15.809], [4.461, 4.164, 16.325], [1.349, 6.714, 14.201], [3.038, 6.052, 16.625], [5.898, 3.036, 19.384], [1.395, 4.223, 17.139], [7.374, 6.721, 13.109], [9.37, 0.39, 14.494], [10.434, 9.004, 14.673], [2.837, 9.704, 18.859], [6.763, 8.046, 15.785], [8.527, 4.995, 15.055], [7.592, 4.288, 20.92], [6.37, 4.413, 19.941], [5.859, 9.305, 15.954], [2.88, 2.544, 18.924], [4.246, 0.752, 16.444], [8.309, 2.407, 18.974], [9.38, 3.702, 17.029], [2.316, 2.338, 16.014]]}, "structure_after_r2SCAN": {"cell_angstrom": [10.5, 10.5, 30.0], "elements": "Si Si O O Si O O Si O Si Si Si O O O O Si Si O O O O Si O O O O O Si O Si O O O O O Si O Si O Si O O O O O O O O O Si O Si Si Si Si O Si O O O O O Si Si O O O O O O Si O O O O O O Hf O O O O O Hf O O Hf O Hf O O Hf O O O Hf Hf O Hf Hf O O Hf O O O O Hf Hf O Hf Hf Hf O O O O Hf O O O O O O O Hf O Hf Hf O O Hf O O O O Hf Hf Hf O Hf O O Pr O O O O Pr O O Pr O Pr O P O O P O O O O Pr Pr", "tags": "1001111011100101110100101010010110101001110001111110100011100001001110101122122121122222211111211212222112122221212111122211111121222121212111221111111111111111111111", "positions_angstrom": [[7.692, 3.638, 14.482], [10.06, 7.42, 6.433], [2.42, 7.739, 7.572], [3.192, 7.94, 9.874], [1.438, 0.777, 12.351], [0.753, 3.589, 9.588], [6.703, 4.046, 10.728], [6.4, 3.985, 6.98], [4.511, 0.437, 12.434], [4.842, 4.095, 14.711], [9.714, 1.736, 13.85], [7.18, 6.887, 6.127], [9.618, 8.591, 7.485], [4.585, 2.429, 14.37], [2.889, 2.609, 8.496], [0.839, 9.055, 9.783], [0.179, 4.9, 10.355], [7.879, 3.732, 9.673], [6.654, 5.325, 6.037], [0.519, 5.023, 11.953], [2.307, 5.9, 5.776], [6.117, 7.909, 5.396], [5.22, 4.452, 11.241], [0.992, 3.598, 6.97], [4.197, 4.563, 10.01], [8.722, 7.001, 5.568], [0.706, 6.362, 9.777], [6.251, 1.048, 8.544], [8.091, 9.01, 7.85], [3.752, 5.131, 14.14], [3.432, 8.661, 8.422], [1.877, 0.696, 10.775], [0.086, 2.468, 15.028], [0.709, 1.144, 8.417], [8.217, 2.117, 9.728], [4.889, 4.062, 7.549], [0.651, 6.445, 12.782], [2.571, 5.163, 8.25], [4.986, 8.916, 6.022], [6.739, 0.39, 11.16], [1.499, 0.016, 9.36], [1.747, 7.354, 11.844], [0.806, 8.001, 5.529], [0.138, 6.085, 7.194], [6.625, 2.439, 6.399], [4.629, 3.107, 11.944], [10.53, 1.552, 12.438], [6.291, 4.308, 13.936], [1.457, 9.902, 13.17], [9.072, 4.724, 10.168], [6.021, 10.233, 12.476], [2.778, 10.134, 8.415], [1.585, 7.661, 10.245], [1.266, 2.675, 8.305], [3.678, 4.028, 8.616], [6.469, 0.862, 6.919], [5.883, 8.624, 12.502], [4.093, 1.93, 12.86], [8.459, 2.712, 13.392], [7.447, 4.266, 8.179], [7.717, 10.283, 6.863], [4.834, 8.659, 7.628], [3.55, 8.438, 5.335], [7.345, 0.707, 9.721], [1.484, 5.181, 7.025], [7.299, 7.582, 7.613], [5.316, 5.868, 11.98], [8.041, 9.762, 9.297], [9.746, 7.246, 12.824], [5.354, 0.035, 5.994], [2.491, 1.848, 13.08], [2.321, 7.546, 5.957], [2.606, 7.653, 20.92], [1.39, 0.34, 16.925], [3.68, 4.025, 24.459], [6.126, 7.519, 24.506], [8.009, 0.536, 20.883], [6.445, 5.767, 22.694], [7.562, 0.519, 22.974], [4.679, 7.266, 17.686], [3.725, 5.764, 22.498], [5.931, 6.888, 14.859], [10.3, 7.376, 20.237], [8.979, 9.267, 22.497], [7.563, 4.018, 22.98], [8.933, 7.519, 24.455], [3.679, 0.52, 24.449], [2.314, 7.516, 22.976], [6.121, 0.514, 24.499], [1.281, 4.115, 19.094], [5.176, 0.644, 20.461], [2.656, 0.586, 20.805], [9.241, 9.019, 20.444], [8.039, 8.15, 14.781], [8.927, 0.521, 24.451], [3.139, 8.136, 15.565], [4.015, 9.342, 20.365], [10.227, 5.767, 24.083], [7.302, 7.34, 17.002], [2.314, 4.018, 22.98], [4.979, 9.265, 24.078], [6.444, 2.269, 22.692], [1.199, 9.268, 22.696], [4.06, 9.126, 17.013], [2.578, 5.665, 18.798], [6.124, 4.014, 24.51], [9.976, 5.116, 18.522], [8.973, 2.272, 22.498], [4.976, 5.766, 24.086], [2.311, 0.519, 22.978], [3.724, 2.275, 22.5], [9.232, 5.73, 20.306], [7.566, 7.517, 22.98], [4.016, 2.319, 20.38], [1.195, 5.766, 22.689], [7.149, 0.544, 17.211], [7.923, 9.21, 18.998], [7.77, 7.314, 20.714], [9.504, 2.047, 20.373], [8.931, 4.025, 24.456], [3.727, 9.265, 22.494], [1.194, 2.268, 22.689], [10.464, 0.105, 20.045], [6.802, 5.288, 18.892], [2.588, 3.992, 20.813], [0.383, 2.295, 18.846], [1.594, 0.59, 18.859], [5.07, 7.475, 20.369], [10.226, 9.266, 24.085], [3.634, 6.052, 20.421], [0.876, 7.515, 24.506], [0.87, 0.519, 24.507], [4.976, 2.267, 24.085], [5.455, 9.447, 18.742], [0.874, 4.015, 24.506], [5.097, 4.438, 20.59], [3.683, 7.518, 24.448], [6.878, 0.599, 19.124], [10.225, 2.268, 24.083], [6.465, 7.647, 18.864], [10.317, 4.003, 20.721], [6.159, 0.896, 15.638], [6.45, 9.266, 22.686], [8.973, 5.769, 22.497], [3.813, 7.367, 13.34], [6.65, 0.355, 13.805], [7.271, 2.677, 15.716], [4.546, 4.065, 16.283], [1.377, 6.584, 14.197], [3.039, 5.868, 16.501], [5.92, 2.765, 19.217], [1.441, 3.992, 17.009], [7.427, 6.602, 13.03], [9.337, 0.278, 14.401], [10.472, 8.912, 14.623], [2.866, 9.432, 18.705], [6.812, 7.878, 15.665], [8.59, 4.859, 14.98], [7.598, 3.991, 20.779], [6.389, 4.131, 19.793], [5.925, 9.135, 15.864], [2.93, 2.212, 18.719], [4.294, 0.578, 16.342], [8.348, 2.171, 18.85], [9.424, 3.46, 16.909], [2.377, 2.132, 15.912]]}, "notes_on_the_results": {"known_limit": "Where our DFT code holds a lanthanide's 4f shell in the core, it uses pslibrary's PAW files with an added f projector. That projector was set by agreement with VASP, so a repeat in VASP isn't wholly independent. "}, "run_times": ["melt and quench of 2 cells with the learned potential PET-MAD, 64 runs (166 atoms): 2,110 to 5,185 s each on 4 vCPUs (AMD EPYC, Intel Xeon).", "r²SCAN relaxation in our DFT code, 127 runs (166 atoms): 153 to 1,042 s each on 16 vCPUs (AMD EPYC, Intel Xeon).", "HSE06 single point in our DFT code, 4 runs (166 atoms): 473 to 722 s each on 16 vCPUs (AMD EPYC)."]}